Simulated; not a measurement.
{"formula": "CaCu3Sn4O12", "space_group": "Im-3", "property": "dielectric response", "method": {"name": "r²SCAN finite displacements for the vibrations and the Born charges, by forces and Berry phases, and HSE06 perturbation theory for the electronic permittivity, at 0 K, in its magnetic order", "program": "dft", "known_error": "In our tests of this method on magnetic insulators in which HSE06 gave a value, most of them with a U, the electronic permittivity was typically 5% from the measured one (12 crystals, whose mean errors reached 10%), and the static one typically 7% (15, many measured at room temperature, whose mean errors reached 21%)."}, "notes": ["Perturbation theory here doesn't take r²SCAN with spin, so the electronic permittivity is HSE06's, on the same structure.", "The indices and the reflectance, at normal incidence, hold well below the gap and above the vibrations, and the polarisability is by Clausius and Mossotti's relation.", "Tensors have x along a and y in the plane of a and b, and a Born tensor is that of the atom at its site's listed position, with a row for each direction of the field.", "The listed frequencies are harmonic, at Γ and transverse, with each degenerate set given once. Stability away from Γ wasn't calculated.", "The values leave out spin–orbit coupling.", "The remaining notes are on the crystal's structure and ground state.", "r²SCAN can choose the wrong magnetic order, or give one to a crystal that really has none."], "caution": "The crystal's structure or ground state is in some doubt; see the notes after the results.", "structure": {"cell": {"a": 7.664}, "sites": [["Ca", "2a", 0, 0, 0], ["Cu", "6b", 0, 0.5, 0.5], ["Sn", "8c", 0.25, 0.25, 0.25], ["O", "24g", 0, 0.1707, 0.3075]], "relaxed_in": "r²SCAN", "starting_structure": "a calculated one from the Materials Project"}, "values": {"static_permittivity": 18.3, "electronic_permittivity": 4.24, "ionic_permittivity": 14.0, "refractive_index": 2.06, "principal_refractive_indices": [2.06, 2.06, 2.06], "birefringence": 0.0, "reflectance_below_the_gap": 0.12, "electronic_polarisability_Å3_per_formula_unit": 27.9, "static_permittivity_tensor": [[18.3, 0, 0], [0, 18.3, 0], [0, 0, 18.3]], "electronic_permittivity_tensor": [[4.24, 0, 0], [0, 4.24, 0], [0, 0, 4.24]], "born_charges_e": [{"site": "Ca", "mean": 2.57}, {"site": "Cu", "mean": 1.93, "tensor": [[2.54, 0, 0], [0, 1.17, 0], [0, 0, 2.09]]}, {"site": "Sn", "mean": 4.34, "tensor": [[4.34, -0.14, -0.01], [-0.01, 4.34, -0.14], [-0.14, -0.01, 4.34]]}, {"site": "O", "mean": -2.14, "tensor": [[-2.7, 0, 0], [0, -1.82, 0.31], [0, 0.35, -1.91]]}], "infrared_active_frequencies_cm-1": [90, 128, 172, 193, 242, 258, 308, 353, 498, 510, 651], "permittivity_that_each_adds": [6.27, 1.27, 0.49, 0.06, 2.33, 0.22, 0.02, 1.29, 1.07, 0.53, 0.48], "other_optical_frequencies_cm-1": [132, 150, 184, 275, 404, 411, 513, 519, 578, 606, 618, 691], "highest_polar_longitudinal_frequency_cm-1": 728}, "ground_state": {"method": "r²SCAN", "program": "dft", "energy_above_hull_meV_per_atom": 34, "magnetic_order": "ferromagnetic"}, "notes_on_the_results": {"notes": ["Of the 14.0 that the ions add to the mean permittivity, 6.27 comes from the vibration at 90 cm⁻¹ (kinetic energy 57% Ca, 19% Sn, 12% O and 12% Cu), 2.33 from that at 242 cm⁻¹ (52% O, 34% Sn and 13% Cu) and 1.29 from that at 353 cm⁻¹ (37% O, 28% Sn and 27% Cu). The polar vibrations' mean frequency, weighted by what each adds and taken over inverse squares, is 123 cm⁻¹.", "The lowest optical vibration's kinetic energy is 57% Ca, 19% Sn, 12% O and 12% Cu, and the highest one's 100% O.", "The structure's symmetry forbids piezoelectricity.", "For comparison, the crystal was relaxed again and calculated wholly in PBEsol, with a U of 7 eV on Cu. Its volume there is 0.4% larger. That gives a mean electronic permittivity of 5.29 and a static one of 25.2, with the lowest vibration at 72 cm⁻¹. That relaxation, and any run in PBEsol with phonons or Berry phases, count in this record's times, but not in its values.", "The remaining notes are on the crystal's structure and ground state.", "Without a U, the gap in r²SCAN of a compound with moments on an open d shell can be several times too narrow."]}, "run_times": {"this_property": ["r²SCAN finite-difference Γ-point phonons with their ground state (20 atoms, 4×4×4 k-mesh, spin-polarised): 2.8 min on 16 vCPUs (AMD EPYC).", "r²SCAN single point with Berry-phase polarisation (20 atoms, 5×5×5 k-mesh, spin-polarised): 68 s on 4 vCPUs (AMD EPYC).", "r²SCAN single point with Berry-phase polarisation, 8 runs (20 atoms, 5×5×5 k-mesh, spin-polarised): 63 s to 2.1 min each on 16 vCPUs (AMD EPYC), summing to 12 min.", "HSE06 single point (20 atoms, 3×3×3 k-mesh, spin-polarised): 29 s on 16 vCPUs (AMD EPYC).", "HSE06 DFPT permittivity and Born charges with their ground state (20 atoms, 3×3×3 k-mesh, 6×6×6 k-mesh for the field's response in a reduced basis, 2×2×2 k-mesh for the exact exchange in that response, spin-polarised): 15 min on 32 vCPUs (AMD EPYC).", "PBEsol+U single point, 5 runs (20 atoms, spin-polarised): from 4 s (3×3×3 k-mesh, light settings) to 10 s (4×4×4 k-mesh) on 4 vCPUs (AMD EPYC), summing to 34 s.", "PBEsol+U search for the lowest filling of the orbitals, 2 runs (20 atoms, 3×3×3 k-mesh, spin-polarised, light settings): 4 to 6 s each on 4 vCPUs (AMD EPYC).", "PBEsol+U relaxation (20 atoms, 4×4×4 k-mesh, spin-polarised, 5 steps): 10 s on 4 vCPUs (AMD EPYC).", "PBEsol+U single point with band energies (20 atoms, 6×6×6 k-mesh, bands at 24 k-points, spin-polarised): 11 s on 16 vCPUs (AMD EPYC).", "PBEsol+U single point with band energies (20 atoms, 6×6×6 k-mesh, bands at 2 k-points, spin-polarised): 8 s on 4 vCPUs (AMD EPYC).", "PBEsol+U DFPT Γ-point phonons, permittivity and Born charges with their ground state (20 atoms, 4×4×4 k-mesh, 6×6×6 k-mesh for the field's response in a reduced basis, spin-polarised): 4.8 min on 16 vCPUs (AMD EPYC).", "PBEsol+U DFPT Γ-point phonons with their ground state (20 atoms, 256 k-points, spin-polarised): 19 min on 16 vCPUs (AMD EPYC).", "Together these used 19 vCPU-hours."]}}